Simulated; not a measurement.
{"formula": "BaCaSe2", "space_group": "R-3m", "property": "band gap", "method": {"name": "HSE06, without phonons or spin–orbit coupling, but for the values that name the coupling", "program": "dft", "known_error": "In our tests on 150 semiconductors to which it gave 1 to 4 eV, HSE06 missed the measured gap by 0.3 eV on average, and was up to about 1 eV too narrow in ionic ones."}, "notes": ["The change that spin–orbit coupling makes to the gap is from HSE06 made self-consistent with it.", "In our tests on 16 gaps under 4 eV, HSE06 with the coupling was 0.2 eV narrower than measured on average, and it can be 1 eV narrower in an ionic crystal.", "Coordinates of k are in the reciprocal axes of the conventional cell."], "structure": {"cell": {"a": 4.416, "c": 21.794}, "sites": [["Ba", "3a", 0, 0, 0], ["Ca", "3b", 0, 0, 0.5], ["Se", "6c", 0, 0, 0.241]], "relaxed_in": "r²SCAN+rVV10", "starting_structure": "a calculated one from the Alexandria database"}, "values": {"band_gap_eV": 2.7, "gap_type": "indirect", "valence_top_at": "Γ", "conduction_bottom_at": "zone-boundary point k = (0, 0.5, 1)", "least_direct_gap_eV": 3.31, "least_direct_gap_at": "zone-boundary point k = (0, 0.5, 1)", "band_gap_with_spin_orbit_eV": 2.57, "least_direct_gap_with_spin_orbit_eV": 3.21}, "ground_state": {"method": "r²SCAN+rVV10", "program": "dft", "energy_above_hull_meV_per_atom": 40, "band_gap_eV": 2.2, "magnetic_order": "none"}, "run_times": {"this_property": ["HSE06 single point (4 atoms, 108 k-points): 12 s on 16 vCPUs (AMD EPYC).", "r²SCAN+SOC single point with band energies (4 atoms, 49 k-points, with a search for the band edges over many further k-points): 8 s on 16 vCPUs (AMD EPYC).", "HSE06+SOC single point (4 atoms, 108 k-points): 38 s on 16 vCPUs (AMD EPYC).", "r²SCAN single point, 2 runs (4 atoms): 6 s (108 k-points) and 8 s (338 k-points) on 4 vCPUs (AMD EPYC).", "r²SCAN single point with band energies, 2 runs (4 atoms, 108 k-points): 6 s (bands at 8 k-points) and 9 s (bands at 69 k-points) on 4 vCPUs (AMD EPYC).", "Together these used 17 vCPU-minutes."]}}